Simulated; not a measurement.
{"series": "Fe on C's site in different crystals, at a charge of +1, as a scatterer of heat", "what_changes": "the host, in order of its own conductivity", "about": "These values are gathered from the members' own records, and the series may have further members that aren't given here. A pair of members is compared in the methods that have both. The methods disagree on it if two put it in opposite orders, each by more than any stated margin, and it's otherwise too close to tell if one is within that margin. Signs are counted likewise. A percentage is null where the mean size is within the margin. Agreement between methods doesn't show that they're right.", "quantities": [{"quantity": "the thermal resistivity that 1e20 defects per cm³ add at 300 K, in m K/kW", "methods_and_checks": ["Each value is from VASP's force constants in that method, our T-matrix for one defect, and phono3py's Boltzmann equation, with our own sum over the three lowest branches. HSE06 and PBEsol take part of their force constants from r²SCAN, so the three aren't independent. Scattering by free carriers is left out, and for dopants that give them the measured added resistivity is typically four times r²SCAN's. For other impurities r²SCAN's is typically off by a factor of 1.6, either way. Both missed our pass mark of 1.5. Defects nearly always lower the conductivity, so the tally of signs says little here."], "members": [{"member": "4H-SiC", "note": "It's at 2a (0, 0, 0.1874). In r²SCAN the guest has moved 1.1 Å off the site of the C that it replaces, so it isn't a plain substitution, and is more like an interstitial beside a vacancy.", "r²SCAN": 4.93, "HSE06": 4.72, "PBEsol": 6.4}, {"member": "3C-SiC", "note": "It's rough in PBEsol, for a reason that its own record gives. In r²SCAN the guest has moved 1.1 Å off the site of the C that it replaces, so it isn't a plain substitution, and is more like an interstitial beside a vacancy.", "r²SCAN": 4.45, "HSE06": 4.41, "PBEsol": 5.87}, {"member": "diamond", "r²SCAN": 1.3}], "agreement": {"all methods": {"on_each_member's_sign": {"agree": 2, "disagree": 0}, "on_each_pair's_order": {"agree": 1, "disagree": 0}}, "HSE06 against r²SCAN": {"on_each_member's_sign": {"agree": 2, "disagree": 0}, "on_each_pair's_order": {"agree": 1, "disagree": 0}, "mean_difference": -0.125, "mean_absolute_difference_as_percent_of_the_mean_size": 2.7, "mean_absolute_difference_in_changes_between_members_as_percent_of_their_mean_size": 35.4}, "PBEsol against r²SCAN": {"on_each_member's_sign": {"agree": 2, "disagree": 0}, "on_each_pair's_order": {"agree": 1, "disagree": 0}, "mean_difference": 1.45, "mean_absolute_difference_as_percent_of_the_mean_size": 30.8, "mean_absolute_difference_in_changes_between_members_as_percent_of_their_mean_size": 10.4}}}, {"quantity": "the fall in the conductivity, as a mean over directions, at 300 K with 1e20 defects per cm³, in per cent", "methods_and_checks": ["Each value is from VASP's force constants in that method, our T-matrix for one defect, and phono3py's Boltzmann equation, with our own sum over the three lowest branches. HSE06 and PBEsol take part of their force constants from r²SCAN, so the three aren't independent. Scattering by free carriers is left out, and for dopants that give them the measured added resistivity is typically four times r²SCAN's. For other impurities r²SCAN's is typically off by a factor of 1.6, either way. Both missed our pass mark of 1.5. Defects nearly always lower the conductivity, so the tally of signs says little here."], "members": [{"member": "4H-SiC", "note": "It's at 2a (0, 0, 0.1874). In r²SCAN the guest has moved 1.1 Å off the site of the C that it replaces, so it isn't a plain substitution, and is more like an interstitial beside a vacancy.", "r²SCAN": 67.0, "HSE06": 68.2, "PBEsol": 72.6}, {"member": "3C-SiC", "note": "It's rough in PBEsol, for a reason that its own record gives. In r²SCAN the guest has moved 1.1 Å off the site of the C that it replaces, so it isn't a plain substitution, and is more like an interstitial beside a vacancy.", "r²SCAN": 68.0, "HSE06": 69.5, "PBEsol": 73.1}, {"member": "diamond", "r²SCAN": 74.6}], "agreement": {"margin": 1.0, "all methods": {"on_each_member's_sign": {"agree": 2, "disagree": 0}, "on_each_pair's_order": {"agree": 0, "disagree": 0, "too_close_to_tell": 1}}, "HSE06 against r²SCAN": {"on_each_member's_sign": {"agree": 2, "disagree": 0}, "on_each_pair's_order": {"agree": 0, "disagree": 0, "too_close_to_tell": 1}, "mean_difference": 1.35, "mean_absolute_difference_as_percent_of_the_mean_size": 2.0, "mean_absolute_difference_in_changes_between_members_as_percent_of_their_mean_size": null}, "PBEsol against r²SCAN": {"on_each_member's_sign": {"agree": 2, "disagree": 0}, "on_each_pair's_order": {"agree": 0, "disagree": 0, "too_close_to_tell": 1}, "mean_difference": 5.35, "mean_absolute_difference_as_percent_of_the_mean_size": 7.9, "mean_absolute_difference_in_changes_between_members_as_percent_of_their_mean_size": null}}}, {"quantity": "the guest's mean stiffness against being moved alone, as a change in per cent from that of the atom that it replaces", "methods_and_checks": ["Each value is from VASP's force constants in that method, our T-matrix for one defect, and phono3py's Boltzmann equation, with our own sum over the three lowest branches. HSE06 and PBEsol take part of their force constants from r²SCAN, so the three aren't independent. Scattering by free carriers is left out, and for dopants that give them the measured added resistivity is typically four times r²SCAN's. For other impurities r²SCAN's is typically off by a factor of 1.6, either way. Both missed our pass mark of 1.5."], "members": [{"member": "4H-SiC", "note": "It's at 2a (0, 0, 0.1874). In r²SCAN the guest has moved 1.1 Å off the site of the C that it replaces, so it isn't a plain substitution, and is more like an interstitial beside a vacancy.", "r²SCAN": -21.0, "HSE06": -26.0, "PBEsol": -23.0}, {"member": "3C-SiC", "note": "It's rough in PBEsol, for a reason that its own record gives. In r²SCAN the guest has moved 1.1 Å off the site of the C that it replaces, so it isn't a plain substitution, and is more like an interstitial beside a vacancy.", "r²SCAN": -22.0, "HSE06": -26.0, "PBEsol": -16.0}, {"member": "diamond", "r²SCAN": -20.0}], "agreement": {"margin": 2.0, "all methods": {"on_each_member's_sign": {"agree": 2, "disagree": 0}, "on_each_pair's_order": {"agree": 0, "disagree": 0, "too_close_to_tell": 1}}, "HSE06 against r²SCAN": {"on_each_member's_sign": {"agree": 2, "disagree": 0}, "on_each_pair's_order": {"agree": 0, "disagree": 0, "too_close_to_tell": 1}, "mean_difference": -4.5, "mean_absolute_difference_as_percent_of_the_mean_size": 20.9, "mean_absolute_difference_in_changes_between_members_as_percent_of_their_mean_size": null}, "PBEsol against r²SCAN": {"on_each_member's_sign": {"agree": 2, "disagree": 0}, "on_each_pair's_order": {"agree": 0, "disagree": 0, "too_close_to_tell": 1}, "mean_difference": 2.0, "mean_absolute_difference_as_percent_of_the_mean_size": 18.6, "mean_absolute_difference_in_changes_between_members_as_percent_of_their_mean_size": null}}}]}